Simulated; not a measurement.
{"formula": "LiSc(IO3)4", "space_group": "P-1", "property": "relaxed structure and formation energy", "method": {"name": "r²SCAN+rVV10", "program": "our DFT code", "known_error": "On layered crystals in our tests, it missed measured formation enthalpies by 0.08 eV per atom and volumes by 1.9% on average. Its competing phases and elements may have used any of our builds. Put on one zero, their energies agreed within 0.13 meV per atom in nine of ten, but about one magnetic run in fifty ended in another state."}, "notes": ["A learned potential took the relaxation's first steps, and DFT finished it. No distortion of lower symmetry was looked for, except any that an order of spins or orbitals brings, so the crystal may be unstable against one.", "The values with spin–orbit coupling rest on a further run, with no atom moved. All the others leave it out. In our tests on six compounds, our DFT code and VASP differed by 0.01 eV per atom on average in the coupling's effect on the formation energy.", "The hull is built from a list of measured and predicted phases of these elements, in the same method. Most of those were relaxed by a learned potential and then loosely by DFT, which in a few left the potential's cell as it was.", "In our tests the cohesive energies of 22 transition metals missed by 0.4 eV per atom on average, and a compound carries its elements' errors in proportion.", "A label such as I1 counts that element's sites, in the structure's order.", "Our list of phases has no other structure of this formula, so none was compared.", "The gap in r²SCAN+rVV10 is typically 20 to 30% too narrow, by our tests."], "values": {"formation_energy_eV_per_atom": -1.059, "energy_above_hull_meV_per_atom": 3, "cohesive_energy_eV_per_atom": 3.6, "band_gap_eV": 3.86, "gap_is_direct": true, "least_direct_gap_eV": 3.86, "density_g_per_cm3": 4.74, "volume_Å3_per_atom": 14.61, "magnetic_order": "none", "formation_energy_with_spin_orbit_eV_per_atom": -1.044, "band_gap_with_spin_orbit_eV": 3.8, "least_direct_gap_with_spin_orbit_eV": 3.8, "dimensions_of_bonding": 2, "is_polar": false, "nearest_neighbours_Å": {"I–O": 1.8, "Li–O": 2.09, "Sc–O": 2.09}, "neighbours": {"Li": "6 O (2 at 2.09, 2 at 2.10 and 2 at 2.29 Å) [LiO₆ octahedron, angles 79 to 101°]", "Sc": "6 O (4 at 2.09 and 2 at 2.10 Å) [ScO₆ octahedron, angles 83 to 97°]", "I1": "3 O (1 at 1.81, 1 at 1.83 and 1 at 1.85 Å) [IO₃ trigonal pyramid]", "I2": "4 O (3 at 1.80 to 1.84 and 1 at 2.50 Å) [IO₃ trigonal pyramid]", "O1 and O3": "1 I at 1.82 to 1.85 Å, 1 Sc at 2.09 to 2.10 Å and 1 Li at 2.09 to 2.29 Å", "O2": "2 I at 1.83 and 2.50 Å (138° apart)", "O4": "1 I at 1.81 Å", "O5": "1 I at 1.84 Å and 1 Sc at 2.09 Å (I–O–Sc 136°)", "O6": "1 I at 1.80 Å and 1 Li at 2.10 Å"}, "shortest_distances_of_other_pairs_Å": {"Li–Sc": 3.2}, "lowest_mixture_of_other_formulas": [{"formula": "Sc(IO3)3", "space_group": "R-3", "share_of_atoms": 0.722, "formation_energy_eV_per_atom": -1.065, "structure_is_from": "the Materials Project"}, {"formula": "LiIO3", "space_group": "P6_3", "share_of_atoms": 0.278, "formation_energy_eV_per_atom": -1.052, "structure_is_from": "the Materials Project"}], "energy_above_that_mixture_meV_per_atom": 3}, "structure": {"cell": {"a": 4.843, "b": 6.398, "c": 8.513, "alpha": 86.02, "beta": 89.92, "gamma": 88.47}, "sites": [["Li", "1a", 0, 0, 0], ["Sc", "1c", 0, 0.5, 0], ["I", "2i", 0.0124, 0.797, 0.6578], ["I", "2i", 0.4911, 0.7229, 0.2607], ["O", "2i", 0.1393, 0.7592, 0.863], ["O", "2i", 0.2036, 0.035, 0.6059], ["O", "2i", 0.2478, 0.2751, 0.8937], ["O", "2i", 0.2471, 0.6126, 0.572], ["O", "2i", 0.2805, 0.5174, 0.1841], ["O", "2i", 0.2857, 0.9453, 0.1839]], "relaxed_in": "r²SCAN+rVV10", "before_relaxation": {"source": "a guess, made by putting other elements into another crystal's structure, and relaxing or resizing it with learned potentials", "space_group": "P-1", "cell": {"a": 4.908, "b": 6.441, "c": 8.584, "alpha": 85.14, "beta": 89.8, "gamma": 88.84}, "sites": [["Li", "1a", 0, 0, 0], ["Sc", "1c", 0, 0.5, 0], ["I", "2i", 0.0114, 0.8034, 0.6581], ["I", "2i", 0.4941, 0.7202, 0.2571], ["O", "2i", 0.1374, 0.7627, 0.8631], ["O", "2i", 0.1943, 0.048, 0.6071], ["O", "2i", 0.2445, 0.2766, 0.8968], ["O", "2i", 0.2463, 0.6232, 0.5717], ["O", "2i", 0.2789, 0.5175, 0.1817], ["O", "2i", 0.294, 0.9461, 0.1822]]}}, "notes_on_the_results": {"notes": ["Through its 6 O, Li shares edges with 2 Sc, and corners with 6 I. Through its 6 O, Sc shares edges with 2 Li, and corners with 6 I. Through its 3 O, I1 shares corners with 1 Li, 1 Sc and 1 I (I–O–I 138°). Through its 4 O, I2 shares corners with 2 Li, 2 Sc and 1 I (I–O–I 138°).", "The strongest bonds, judged by their lengths, form layers, and the shortest contact between those is I–O at 2.63 Å.", "The formation energy is relative to bcc Li, hcp Sc (ferromagnetic in r²SCAN+rVV10, unlike the real metal; the moments lower that metal by about 40 meV per Sc atom), solid I₂ and O₂ molecules.", "The relaxed crystal is itself among the listed phases, one built by analogy with a form of LiInI₄O₁₂.", "No moments survive from a start with parallel spins.", "The band gap is direct, at the zone-boundary point k = (0.5, 0, 0). The valence bands are as high at the zone-boundary point k = (0.5, 0.5, 0.5), to within 0.01 eV. Here k is in the reciprocal axes of the conventional cell."]}, "run_times": {"relaxation_and_ground_state": ["The learned potential PET-MAD, first guess at the structure, which DFT may not use (18 atoms): 14 s on 4 vCPUs (Intel Xeon).", "Our DFT code, r²SCAN+rVV10 single point (18 atoms, 36 k-points, spin-polarised): 9 s on 16 vCPUs (AMD EPYC).", "Our DFT code, r²SCAN+rVV10 single point (18 atoms, 24 k-points): 9 s on 4 vCPUs (Intel Xeon).", "Our DFT code, r²SCAN+rVV10 relaxation, 2 runs (18 atoms): 15 s (144 k-points, 2 steps) and 19 s (36 k-points, 12 steps) on 16 vCPUs.", "Our DFT code, r²SCAN+rVV10 single point with band energies, 3 runs (18 atoms, 36 k-points): from 6 s (bands at 30 k-points) to 10 s (bands at 154 k-points) on 16 vCPUs (AMD EPYC), summing to 24 s.", "Our DFT code, r²SCAN+rVV10+SOC single point with band energies (18 atoms, 24 k-points, bands at 13 k-points): 16 s on 16 vCPUs (Intel Xeon).", "Together these used 24 vCPU-minutes."]}}